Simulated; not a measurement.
{"formula": "Y2ZnS4", "space_group": "Pnma", "property": "electronic permittivity and Born charges", "method": {"name": "HSE06 perturbation theory, with the ions held, on the structure from r²SCAN", "program": "dft", "known_error": "In our tests of HSE06 on 19 crystals without moments, the electronic permittivity was typically 2% from the measured one, and at worst 35% too low."}, "notes": ["Those differ slightly, which adds to the error of any difference between the runs, and can by itself fail a check.", "The indices and the reflectance, at normal incidence, hold well below the gap and above the vibrations, and the polarisability is by Clausius and Mossotti's relation. A single permittivity is a mean over directions, and the single index and the reflectance follow from the mean electronic permittivity. The principal indices are listed lowest first, and the birefringence is their spread.", "Tensors have x along a and y in the plane of a and b, and a Born tensor is that of the atom at its site's listed position, with a row for each direction of the field. An element's sites are numbered in the structure's order.", "The structure's stability wasn't tested in HSE06.", "The remaining notes are on the crystal's structure and ground state.", "The gap in r²SCAN is typically 20 to 30% too narrow, by our tests."], "caution": "Some of these results are doubtful; see the notes after them.", "structure": {"cell": {"a": 13.518, "b": 7.892, "c": 6.306}, "sites": [["Y", "4a", 0, 0, 0], ["Y", "4c", 0.2336, 0.25, 0.4947], ["Zn", "4c", 0.4081, 0.25, 0.912], ["S", "4c", 0.0687, 0.25, 0.7414], ["S", "4c", 0.4096, 0.25, 0.2738], ["S", "8d", 0.1679, 0.5158, 0.2463]], "relaxed_in": "r²SCAN", "starting_structure": "a calculated one from the Materials Project"}, "values": {"electronic_permittivity": 5.14, "refractive_index": 2.27, "principal_refractive_indices": [2.259, 2.271, 2.274], "birefringence": 0.015, "reflectance_below_the_gap": 0.151, "electronic_polarisability_Å3_per_formula_unit": 23.3, "electronic_permittivity_tensor": [[5.1, 0, 0], [0, 5.16, 0], [0, 0, 5.17]], "born_charges_e": [{"site": "Y1", "mean": 3.64, "tensor": [[3.48, -0.6, 0.2], [-0.55, 4.02, -0.49], [0.21, -0.42, 3.43]]}, {"site": "Y2", "mean": 4.08, "tensor": [[4.46, 0, 0.17], [0, 4.1, 0], [0.1, 0, 3.69]]}, {"site": "Zn", "mean": 1.9, "tensor": [[1.64, 0, 0], [0, 1.73, 0], [0, 0, 2.33]]}, {"site": "S1", "mean": -2.42, "tensor": [[-2.77, 0, 0.68], [0, -2.2, 0], [0.67, 0, -2.31]]}, {"site": "S2", "mean": -2.34, "tensor": [[-2.21, 0, -0.04], [0, -2.14, 0], [-0.05, 0, -2.68]]}, {"site": "S3", "mean": -2.43, "tensor": [[-2.3, 0.19, -0.27], [0.16, -2.76, 0.58], [-0.29, 0.6, -2.23]]}]}, "ground_state": {"method": "r²SCAN", "program": "dft", "energy_above_hull_meV_per_atom": 17, "magnetic_order": "none"}, "notes_on_the_results": {"notes": ["The field's k-mesh was a little too coarse. So HSE06's response is corrected by two thirds of the change that r²SCAN shows from that mesh to a converged one, since HSE06's electronic permittivity changed by about that share in our tests. Uncorrected, the mean electronic permittivity is 5.06.", "The remaining notes are on the crystal's structure and ground state.", "Learned potentials relaxed some other structures of this formula and put them higher, and DFT didn't calculate them, so one may still be lower."]}, "run_times": {"this_property": ["HSE06 single point (28 atoms, 8 k-points): 46 s on 16 vCPUs (AMD EPYC).", "HSE06 DFPT permittivity and Born charges with their ground state (28 atoms, 8 k-points): 25 min on 32 vCPUs (AMD EPYC).", "r²SCAN DFPT permittivity and Born charges with their ground state (28 atoms, 8 k-points): 2.8 min on 16 vCPUs (AMD EPYC).", "r²SCAN DFPT permittivity and Born charges with their ground state (28 atoms, 24 k-points, further k-points of its own for the field's response): 3.4 min on 16 vCPUs (AMD EPYC).", "Together these used 15 vCPU-hours."]}}